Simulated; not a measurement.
{"formula": "V2MoS6", "space_group": "C2/m", "property": "plasma frequency and Fermi velocity", "method": {"name": "r²SCAN+rVV10", "program": "The DFT code and BoltzTraP2 26.3.1", "known_error": "In our tests on 28 metals, its plasma frequencies missed the measured ones by 13% in the median and were mostly too high, most of all in the magnets Fe and FeSn, at 1.7 and 2.6 times the measured."}, "notes": ["BoltzTraP2 interpolated the bands from 4064 irreducible k-points. The sums over the Fermi surface are at 300 K, without spin–orbit coupling. The plasma frequency is Drude's, unscreened. All electrons are taken to have one mean free path λ, which isn't calculated. Correlations that make electrons heavier are left out.", "These are the figures of the magnetic order that is given, and can change much with that order.", "The remaining notes are on the crystal's structure and ground state.", "Without a U, r²SCAN+rVV10 can turn an insulating sulfide or selenide with moments into a metal, as r²SCAN did GaV₄S₈ in our tests, though most such metals had no gap in HSE06 either.", "r²SCAN+rVV10 can give a metal moments that are too large, or that the real one lacks, and can choose the wrong order."], "caution": "Some of these results are doubtful; see the notes after them.", "values": {"plasma_frequency_eV": 1.14, "rms_fermi_velocity_1e5_m_per_s": 1.81, "resistivity_times_mean_free_path_1e-16_ohm_m2": 76.6, "lowest_plasma_frequency_eV": 0.57, "highest_plasma_frequency_eV": 1.64, "resistivity_times_mean_free_path_along_best_axis_1e-16_ohm_m2": 40.1, "resistivity_times_mean_free_path_along_worst_axis_1e-16_ohm_m2": 241}, "structure": {"cell": {"a": 15.209, "b": 3.187, "c": 7.07, "beta": 110.52}, "sites": [["V", "4i", 0.346, 0, 0.6932], ["Mo", "2a", 0, 0, 0], ["S", "4i", 0.1689, 0, 0.0823], ["S", "4i", 0.1733, 0, 0.5653], ["S", "4i", 0.502, 0, 0.7438]], "relaxed_in": "r²SCAN+rVV10", "starting_structure": "a calculated one from the Alexandria database"}, "ground_state": {"method": "r²SCAN+rVV10", "program": "dft", "energy_above_hull_meV_per_atom": 112, "magnetic_order": "antiferromagnetic"}, "notes_on_the_results": {"notes": ["The plasma frequency is 1.64 eV along b, 0.93 at 30° from the normal to the ab plane and 0.57 at 9° from [10−1], with a root mean square of 1.14. On their own k-mesh, these sums have 0.27 states per eV and atom at the Fermi level.", "The resistivity times λ is 40.1 × 10⁻¹⁶ Ω m² along b, 99.1 at 29° from the normal to the ab plane and 241 at 9° from [10−1], with a harmonic mean of 76.6.", "In this method it has few carriers, whose number rests on a slight overlap of the bands, so these figures are only rough."]}, "run_times": {"this_property": ["r²SCAN+rVV10 single point with band energies, 18 runs (18 atoms, 324 k-points, spin-polarised): from 39 s (bands at 80 k-points) to 89 s (bands at 320 k-points) on 16 vCPUs (AMD EPYC), summing to 18 min.", "BoltzTraP2, band interpolation and Boltzmann transport, 4 runs (18 atoms, 18 bands): from 2 s (198 irreducible k-points) to 10 s (1,403 irreducible k-points) on 4 vCPUs (AMD EPYC), summing to 20 s.", "BoltzTraP2, band interpolation and Boltzmann transport (18 atoms, 18 bands, 4,064 irreducible k-points): 41 s on 32 vCPUs (AMD EPYC).", "Together these used 5.2 vCPU-hours."]}}